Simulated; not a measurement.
{"formula": "EuMn2As2", "space_group": "P-3m1", "property": "surface energy and work function", "of": {"face": "(1 0 -1 1)", "terminations": ["Mn, with As at 0.71 Å beneath it as cut", "Mn, with As at 0.71 Å beneath it as cut"]}, "method": {"name": "r²SCAN on a slab", "program": "dft", "known_error": "In our r²SCAN tests on four faces of Fe and Ni, work functions were 0.25 to 1.0 eV too low, and Fe's mean surface energy matched measurement; other magnets' are untested."}, "notes": ["The slab was started in the crystal's magnetic order, and no other was tried at the face.", "The surface stress is rough: in our test on one face of a metal, it went from 0.8 to 1.9 N/m with the mesh and the thickness.", "The moments are sizes, for each element's outermost atoms, however deep those lie. Each is within a sphere whose radius is about 0.4 of its atom's shortest bond, so a change in that bond at the face changes the value by that alone.", "The cut breaks 5.9 Eu–As (3.07 to 3.10 Å), 5.9 Mn–As (2.59 Å) and 2.9 Mn–Mn (2.98 Å) bonds per nm², for the two new faces together.", "The slab's two sides end in the same planes, but their atoms may lie differently, so its energy and stress are their means, and any pair of numbers has one for each.", "The slab is bare and stoichiometric. A learned potential (PET-OMat) chose its cut and starting positions, from which r²SCAN relaxed it, with its middle held. A reconstruction may have been missed, and no other thickness was tried.", "The remaining notes are on the crystal's structure and ground state.", "r²SCAN can make the volume of a compound of divalent Eu 5% too small.", "r²SCAN can give a metal moments that are too large, or that the real one lacks, and can choose the wrong order.", "r²SCAN's large moments on Mn made several metals' volumes over 5% too large in our tests."], "caution": "The crystal's structure or ground state is in some doubt; see the notes after the results.", "values": {"mean_surface_energy_J_per_m2": 0.64, "work_function_eV": [3.04, 3.08], "mean_tensile_surface_stress_averaged_over_directions_N_per_m": 0.0, "outer_atoms_move_out_from_slab_middle_A": [{"Mn": -0.39}, {"Mn": -0.41}], "moment_within_spheres_of_topmost_atoms_μB": [{"Mn": 4.03, "Eu": 6.86}, {"Mn": 4.03, "Eu": 6.82}], "their_moment_within_spheres_in_the_crystal_μB": [{"Mn": 4.03, "Eu": 6.8}, {"Mn": 4.02, "Eu": 6.8}]}, "structure": {"cell": {"a": 4.256, "c": 7.079}, "sites": [["Eu", "1a", 0, 0, 0], ["Mn", "2d", "1/3", "2/3", 0.3804], ["As", "2d", "1/3", "2/3", 0.7361]], "relaxed_in": "r²SCAN", "starting_structure": "a measured one from the Crystallography Open Database", "slab": {"atoms": 20, "thickness_A": 13.1, "surface_cell": {"a": 4.26, "b": 8.26, "gamma": 75.1}}}, "ground_state": {"method": "r²SCAN", "program": "dft", "energy_above_hull_meV_per_atom": 0, "magnetic_order": "ferrimagnetic", "kind_of_order_is_decided_in_this_method": false}, "notes_on_the_results": {"notes": ["The remaining notes are on the crystal's structure and ground state.", "The magnetic order is undecided, since the lowest states are too close to rank with confidence.", "In its magnetic order, a distortion shifts atoms by up to 0.02 Å, which is averaged out in the structure that is given.", "r²SCAN puts europium's filled 4f states too high, which often closes a gap, and then makes its magnetic order unreliable. In that functional the crystal's electrons nearly fill whole bands, so the real one may well be a semiconductor."]}, "run_times": {"this_property": ["The learned potential PET-OMat, first guess at the structure, which DFT may not use (5 atoms): 10 s on 4 vCPUs (AMD EPYC).", "The learned potential PET-OMat, screening and relaxations of candidate slabs, 3 runs (at most 96 atoms): from 47 s (1 face) to 4.5 min (12 faces) on 16 vCPUs, summing to 6.1 min.", "r²SCAN relaxation in a fixed cell, 4 runs (spin-polarised, cell with vacuum): from 15 s (10 atoms, 81 k-points, 5 steps) to 7.7 min (40 atoms, 20 k-points, 17 steps) on 16 vCPUs (AMD EPYC), summing to 13 min.", "r²SCAN single point, 8 runs (spin-polarised): from 16 s (5 atoms, 1,690 k-points) to 4.0 min (40 atoms, 42 k-points, cell with vacuum) on 16 vCPUs, summing to 12 min.", "Together these used 8.2 vCPU-hours.", "These runs were for 4 cuts of its faces together."]}}